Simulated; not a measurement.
{"formula": "Mn2Ni3Pt2", "space_group": "C2/m", "property": "electric field gradients and quadrupole couplings", "method": {"name": "r²SCAN", "program": "our DFT code", "known_error": "These runs use our DFT code's usual PAW data, as the ground state did."}, "notes": ["The gradients are for atoms at rest. Vzz is the tensor's principal value of largest size. A coupling is the size of eQVzz/h, for the isotope's tabulated quadrupole moment Q (Stone, IAEA, INDC(NDS)-0833, 2021). A site's number counts its element's sites in the structure's order.", "Spin–orbit coupling is left out, which can move the gradients at and beside Pt. In our tests it moved some heavy elements' by next to nothing, and Bi's in Bi₂Se₃ by over half.", "We haven't compared a gradient at Pt with measurement, so the known error doesn't cover it.", "The gradients are those of the magnetic state, whose order, uneven filling of the orbitals or slight distortion can give a site a gradient or an asymmetry that the structure's symmetry forbids. Where it makes a site's atoms differ, the largest is given. An NQR line leaves out the hyperfine field of that order, which would split it.", "The remaining notes are on the crystal's structure and ground state.", "r²SCAN can give a metal moments that are too large, or that the real one lacks, and can choose the wrong order."], "caution": "Some of these results are doubtful; see the notes after them.", "structure": {"cell": {"a": 8.312, "b": 3.697, "c": 5.936, "beta": 98.2}, "sites": [["Mn", "4i", 0.2921, 0, 0.8493], ["Ni", "2a", 0, 0, 0], ["Ni", "4i", 0.1381, 0, 0.4304], ["Pt", "4i", 0.4232, 0, 0.281]], "relaxed_in": "r²SCAN", "starting_structure": "a calculated one from the Alexandria database"}, "values": {"sites": {"Mn": {"Vzz_1e21_V_per_m2": -1.6, "asymmetry": 0.49, "isotope": "55Mn", "quadrupole_coupling_size_MHz": 12.7, "highest_NQR_line_MHz": 3.67}, "Ni1": {"Vzz_1e21_V_per_m2": -3.11, "asymmetry": 0.01, "isotope": "61Ni", "quadrupole_coupling_size_MHz": 12.2, "highest_NQR_line_MHz": 6.1}, "Ni2": {"Vzz_1e21_V_per_m2": 1.27, "asymmetry": 0.76, "isotope": "61Ni", "quadrupole_coupling_size_MHz": 4.99, "highest_NQR_line_MHz": 2.72}, "Pt": {"Vzz_1e21_V_per_m2": 3.49, "asymmetry": 0.47, "Vzz_axis": "along b"}}}, "ground_state": {"method": "r²SCAN", "program": "our DFT code", "energy_above_hull_meV_per_atom": 103, "magnetic_order": "antiferromagnetic"}, "notes_on_the_results": {"notes": ["By Löwdin's projections in our DFT code, Pt's d orbitals hold 9.08 electrons, and dxy + dx²−y² − (dxz + dyz)/2 − dz² is −0.01, with z along the axis of Vzz. These counts move charge from anions to cations, so they compare only between sites with like neighbours, and to about 0.03 electron. A positive imbalance makes Vzz more positive, but uneven p orbitals, which aren't counted, often outweigh it.", "The gradient at Pt is what is left of large parts that cancel.", "The gradient at Ni1 and Ni2 is less sure than the known error says. In our repeats of gradients over 0.3 × 10²¹ V/m² that passed our other checks, our DFT code's and VASP's sizes differed by over a quarter at 17 of 48 sites of Ni, against 4% of the sites of most other elements.", "At Mn, Ni1 and Ni2, a coarser mesh of k-points may change the gradient by up to a quarter, or by 0.04 × 10²¹ V/m² where it is small."]}, "run_times": {"this_property": ["Our DFT code, r²SCAN single point with electric field gradients (14 atoms, 1,056 k-points, spin-polarised): 1.8 min on 16 vCPUs (Intel Xeon).", "Our DFT code, r²SCAN single point with electric field gradients on a coarser k-mesh as a check (14 atoms, 490 k-points, spin-polarised): 88 s on 16 vCPUs (Intel Xeon).", "Our DFT code, r²SCAN single point (14 atoms, 648 k-points, spin-polarised): 3.5 min on 16 vCPUs (AMD EPYC).", "Together these used 1.8 vCPU-hours."]}}